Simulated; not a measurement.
{"material": "amorphous Si₂₅Ge₂₂Te₅₃", "nominal_atomic_percent": {"Ge": 22.0, "Si": 25.0, "Te": 53.0}, "how_its_cells_were_made": "A learned potential (a NEP) cooled 6 melts of about 100 atoms (starting temperature 1200 K) at 0.7 K/ps, under 0.3 GPa, and another, PET-MAD, annealed them. VASP, in r²SCAN+rVV10 without spin, then relaxed each glass's atoms and volume at 0 K. The melts were cooled under a load, which was chosen to bring six trial glasses near their measured densities. So fast a quench leaves more disorder than a real glass has, and the composition may really crystallise or unmix.", "cell": "Number 6 of 6. One cell's values scatter about the glass's.", "atoms_in_the_cell": {"Ge": 22, "Si": 25, "Te": 53}, "structure": {"method": "A learned potential's quench, last relaxed in r²SCAN+rVV10 by our DFT code.", "cubic_cell_side_angstrom": 14.654, "positions_angstrom": {"Ge": [[10.25, 9.16, 9.8], [5.94, 3.52, 8.45], [11.33, 3.74, 9.62], [14.44, 3.52, 7.04], [2.99, 13.2, 5.31], [12.7, 10.95, 8.23], [1.34, 7.26, 9.66], [6.87, 6.5, 10.32], [6.28, 6.63, 3.99], [11.6, 12.62, 9.66], [10.41, 13.82, 7.83], [8.62, 4.93, 13.58], [7.22, 2.96, 1.84], [10.42, 4.99, 2.6], [9.42, 6.8, 10.14], [12.62, 3.13, 0.26], [4.32, 3.7, 12.58], [10.09, 13.11, 4.2], [6.29, 10.4, 3.29], [12.78, 6.83, 7.54], [2.54, 11.38, 3.61], [5.91, 0.99, 6.06]], "Si": [[4.01, 1.48, 0.83], [6.95, 12.21, 10.48], [10.65, 12.04, 11.83], [3.35, 5.27, 5.38], [6.76, 13.5, 8.53], [7.03, 7.0, 1.65], [1.0, 5.17, 5.64], [2.65, 14.26, 1.24], [7.1, 12.13, 6.65], [8.56, 0.34, 8.7], [10.19, 13.27, 0.57], [1.03, 8.57, 13.4], [4.99, 9.5, 11.1], [9.46, 12.21, 6.34], [4.44, 8.97, 6.7], [13.6, 6.56, 2.68], [1.29, 1.95, 13.09], [2.84, 9.15, 10.16], [10.55, 0.73, 1.61], [14.0, 14.47, 7.99], [8.64, 13.19, 11.85], [6.61, 9.85, 6.87], [0.1, 8.55, 1.96], [12.18, 0.29, 6.61], [4.24, 6.62, 7.09]], "Te": [[5.01, 2.07, 3.06], [12.96, 1.29, 2.13], [13.61, 2.74, 12.53], [10.04, 2.5, 14.46], [13.82, 4.87, 9.25], [7.88, 13.13, 14.23], [1.75, 0.16, 3.57], [10.98, 10.18, 6.36], [4.07, 3.0, 6.31], [3.17, 5.4, 9.03], [4.89, 11.93, 11.9], [2.53, 2.32, 10.96], [8.07, 4.51, 3.98], [8.16, 2.32, 7.18], [2.26, 3.31, 0.34], [13.02, 8.71, 9.6], [12.1, 13.15, 13.58], [6.67, 6.01, 7.4], [5.8, 7.7, 12.66], [1.21, 1.37, 7.4], [3.57, 11.89, 1.24], [2.33, 8.04, 0.87], [1.29, 6.42, 12.21], [6.1, 4.98, 0.34], [3.94, 5.55, 3.0], [0.21, 4.49, 3.34], [0.23, 12.16, 7.42], [8.1, 9.07, 4.96], [12.05, 2.77, 6.13], [10.04, 11.38, 2.28], [5.61, 1.47, 13.57], [4.75, 0.27, 8.45], [7.19, 9.76, 9.53], [13.02, 5.76, 0.3], [5.93, 13.04, 4.55], [8.89, 0.94, 11.11], [13.46, 9.21, 14.51], [1.62, 10.56, 11.92], [3.97, 9.15, 4.16], [1.17, 14.17, 13.85], [0.07, 10.52, 3.55], [6.9, 4.02, 11.16], [10.09, 5.5, 7.96], [13.25, 14.49, 10.37], [0.57, 7.53, 6.26], [9.46, 6.88, 0.86], [12.64, 13.59, 4.51], [9.01, 0.76, 3.58], [3.25, 10.67, 8.11], [6.31, 9.26, 0.69], [11.6, 6.96, 4.14], [11.02, 5.53, 11.79], [10.05, 9.68, 12.39]]}}, "density": {"method": "The volume that VASP's r²SCAN+rVV10 gave after the learned potential's quench.", "known_error": "It was about 4% under the measured density in 32 chalcogenide glasses and films.", "g_per_cm3": 4.78}, "thermal_conductivity": {"method": "Calculated by the harmonic theory of Allen and Feldman, in r²SCAN+rVV10 without spin, by our plane-wave PAW DFT code. That relaxed the cell's atoms again at its volume, to 0.003 eV/Å, and found its force constants by perturbation theory, at 300 eV and Γ. They were interpolated to 4×4×4 wavevectors. The long-ranged forces of the Born charges are left out in this cell, where the filled and empty levels at that k-point, which may be a defect's, lie within 0.5 eV, and the levels there are smeared by 0.05 eV. A mode's diffusivity sums its couplings to the others by the heat flux, and we gave that sum's delta function a Gaussian's standard deviation of 0.37 meV, which is four spacings of the lower half of the modes. The modes have Bose–Einstein statistics, and the structure is frozen at every temperature. Anharmonicity, the long free paths of sound waves, any electrons' heat and a film's interfaces are left out.", "known_error": "It usually reads low, and it failed its check on changes. For about 35 chalcogenide glasses and films at room temperature, it gave a median of about 0.75 of the measured value, and 0.6 to 1.15 for eight in ten. Most bulk selenides read about 0.7, as did Ge₂Sb₂Te₅, the best-measured film, while one laboratory's films and two Te-rich glasses mostly read high. It followed the changes among bulk Ge–Ga–Se glasses, but among like tellurides it did worse than assuming none. Other temperatures are unchecked, and many such glasses soften or crystallise below 600 K.", "at_300_k_w_per_m_k": 0.145, "along_x_y_and_z_at_300_k_w_per_m_k": [0.142, 0.143, 0.15], "by_temperature_w_per_m_k": {"100 K": 0.134, "150 K": 0.14, "200 K": 0.143, "250 K": 0.144, "300 K": 0.145, "400 K": 0.146, "500 K": 0.146, "600 K": 0.146}}, "run_times": ["r²SCAN+rVV10 relaxation, perturbation theory and Allen–Feldman sums in our DFT code (100 atoms): 859 s on 16 vCPUs (AMD EPYC)."]}